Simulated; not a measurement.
{"formula": "Rb4La3AcSe8", "space_group": "R-3m", "property": "Bader charges", "method": {"name": "r²SCAN+rVV10, with Bader's analysis of the density", "program": "our DFT code", "known_error": "In our tests on over 100 crystals, our DFT code's and VASP's mean charges of an element differed by 0.01 e in the median, and by about 0.3 e at most, in perchlorates, where our DFT code's match a calculation with all the electrons."}, "notes": ["A Bader charge is not an oxidation state: in a salt it's usually smaller, and in an alloy it also counts how the atoms share the space.", "Our own script averages the atoms' charges, and gives any maximum of the density on a bond between two like atoms of a non-metal or metalloid to those atoms.", "The values leave out spin–orbit coupling.", "The remaining notes are on the crystal's structure and ground state.", "The gap in r²SCAN+rVV10 is typically 20 to 30% too narrow, by our tests.", "With spin–orbit coupling a gap in r²SCAN+rVV10 is usually too narrow, so it needn't be nearer the real one than the gap without."], "structure": {"cell": {"a": 8.952, "c": 23.664}, "sites": [["Rb", "3a", 0, 0, 0], ["Rb", "9e", 0.5, 0, 0], ["La", "9d", 0.5, 0, 0.5], ["Ac", "3b", 0, 0, 0.5], ["Se", "6c", 0, 0, 0.2346], ["Se", "18h", 0.1633, 0.8367, 0.0976]], "relaxed_in": "r²SCAN+rVV10", "starting_structure": "a calculated one from the Alexandria database"}, "values": {"mean_charges_e": {"Rb": 0.79, "La": 1.86, "Ac": 2.0, "Se": -1.34}, "mean_basin_volumes_Å3": {"Rb": 29.3, "La": 22.6, "Ac": 25.9, "Se": 42.0}}, "ground_state": {"method": "r²SCAN+rVV10", "program": "our DFT code", "energy_above_hull_meV_per_atom": 2, "magnetic_order": "none"}, "run_times": {"this_property": ["Our DFT code, r²SCAN+rVV10 single point with Bader charges (16 atoms, 108 k-points): 54 s on 16 vCPUs (Intel Xeon)."]}}